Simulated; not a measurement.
{"material": "amorphous SiO₂/largely crystalline HfO₂ with an oxide layer of 75% V and 25% Mg", "family": "dipole layers between amorphous silica and largely crystalline hafnia", "design": {"dopant": "Mg", "codopant": "V", "share": 75}, "added_cations_1e14_per_cm2": {"Mg": 1.81, "V": 5.44}, "method": "Learned potentials made this structure. NEP89 quenched the two films, and PET-MAD relaxed them, and then, with every mass set to 25 u, melted the middle of the stack at 5000 K, held it at 3200 K for 4.5 ps, cooled it to 1400 K in 9 ps and then to 100 K, and relaxed it. r²SCAN at 500 eV (PAW, Γ point, dipole correction) then relaxed it for up to 12 steps, towards 0.12 eV/Å. Atoms tagged 0 stayed where the potentials put them, and those tagged 2 moved as one body. The undoped stacks' and crystalline oxides' values were calculated beforehand in the DFT code, with the same PAW files. A threshold shift is the vacuum step of a blank, which is the same stack with a layer of HfO₂, less this stack's.", "check_against_measurements": "This method missed its check: for six elements, differences between mean shifts were 0.32 V off, where 0.25 was allowed and predicting no change gives 0.44. That supports a large change's direction, and not its size. The other quantities are unchecked. No measured shift was compared for V.", "limits": "There is no silicon channel, gate metal or fixed charge, and the layer was put at the interface by hand. The potentials have no explicit long-range electrostatics. PET-MAD's energies favour large dipoles more than r²SCAN's do, so it probably exaggerates differences between layers. The slab's free faces can set its gap. The melt's height is fixed by an assumed volume for each oxide, which the added thickness mostly repeats.", "note": "This is one small glass. Its step scatters from glass to glass by 0.6 to 1.2 V, depending on the layer, so only the mean of many is a prediction. A state's shares are as the DFT code divides it among the atoms, and another division would give other shares.", "zero_of_the_shifts": "The blank only adds HfO₂ to HfO₂, which should shift nothing, yet its vacuum step lies 0.26 ± 0.05 V from that of the stack with no layer, for an unknown cause. So the zero of these shifts is unsure by about that much, and those from the blank were mostly more negative than the measured ones. This layer's mean shift is negative from the blank and positive from the stack with no layer, so the calculation doesn't show which way it moves a threshold.", "threshold_shift_of_all_cells_V": {"mean": -0.154, "standard_error": 0.07, "cells": 122, "mean_from_the_stack_with_no_layer": 0.121}, "r2SCAN": {"vacuum_step_hafnia_less_silica_eV": -1.429, "slab_gap_eV": 2.675, "highest_filled_state_shares": {"O": 0.94, "Si": 0.0, "Hf": 0.05, "V": 0.01, "Mg": 0.0}, "lowest_empty_state_shares": {"O": 0.28, "Si": 0.0, "Hf": 0.03, "V": 0.68, "Mg": 0.0}, "threshold_shift_V": -0.194, "largest_force_left_eV_per_angstrom": 0.104, "dopants": {"Mg": {"effective_coordination_number": 4.38, "oxygen_bond_angstrom": 2.071, "share_of_its_oxygens_on_Si": 0.25, "share_of_its_oxygens_on_Hf": 0.75}, "V": {"effective_coordination_number": 3.91, "oxygen_bond_angstrom": 1.718, "share_of_its_oxygens_on_Si": 0.17, "share_of_its_oxygens_on_Hf": 0.71}}, "Si_O_Si_bridges": 44, "oxygens_on_one_Si": 8, "O_O_bonds": 0}, "structure_from_the_learned_potentials": {"cell_angstrom": [10.5, 10.5, 29.0], "elements": "O Si O Si O O O Si Si Si Si O O O O O O O Si O O O O O O O O Si Si O O O Si Si Si Si O O O O O Si O Si Si O O Si O O O Si Si Si O O Si O O O O O O O O O O Si Si O O Si O O O O Hf O Hf O Hf O O O O O O O Hf O O O O Hf O Hf Hf Hf Hf Hf O O O O O O O O Hf Hf O O O O O O O O Hf Hf O O Hf O Hf O O Hf O Hf O Hf O O Hf O Hf O Hf Hf O Hf O O O V V O V O Mg O O O V O Mg O V O O V O O O O O O O", "tags": "1110001101110111100011001101110100101100111100011110000000010000010000011221121111111212211212212211222212111121112221121222222221121121221211221111111111111111111111111", "positions_angstrom": [[0.484, 1.976, 10.54], [5.354, 0.948, 13.007], [7.248, 2.568, 9.904], [8.991, 2.382, 6.126], [5.299, 9.043, 7.025], [9.316, 6.219, 5.04], [6.365, 1.134, 11.762], [7.418, 2.34, 11.528], [4.609, 7.704, 7.608], [0.874, 5.497, 10.082], [5.639, 3.845, 12.955], [2.219, 10.452, 10.36], [9.418, 9.768, 7.387], [1.798, 9.857, 13.023], [7.028, 5.504, 9.643], [2.072, 6.651, 10.106], [4.377, 5.163, 9.199], [3.86, 3.095, 7.913], [1.38, 1.75, 6.484], [6.755, 5.609, 5.032], [3.055, 8.929, 15.438], [4.329, 7.887, 9.169], [10.026, 8.776, 5.038], [5.055, 3.831, 5.773], [5.243, 4.09, 11.377], [8.931, 0.701, 9.52], [8.08, 2.36, 7.479], [3.567, 7.291, 10.473], [9.503, 8.658, 11.227], [7.962, 8.802, 11.595], [10.437, 7.407, 7.237], [7.227, 3.526, 12.643], [5.292, 5.45, 5.706], [2.692, 6.386, 6.056], [2.747, 1.041, 9.234], [8.342, 5.941, 8.665], [4.844, 6.533, 11.179], [9.858, 5.658, 9.411], [0.071, 2.704, 6.398], [8.96, 0.892, 5.421], [1.768, 4.29, 9.31], [2.828, 9.927, 11.759], [10.054, 7.344, 12.026], [9.772, 0.96, 10.895], [9.948, 10.167, 5.889], [8.339, 5.241, 7.224], [8.464, 3.611, 5.206], [7.686, 1.45, 8.772], [10.188, 10.104, 11.632], [3.273, 8.407, 11.574], [5.014, 2.448, 13.553], [4.161, 2.634, 6.391], [5.199, 0.071, 7.54], [8.218, 5.172, 5.606], [0.951, 0.298, 5.886], [2.693, 2.35, 5.719], [10.4, 7.28, 5.606], [2.547, 5.174, 7.15], [3.906, 0.121, 8.518], [10.166, 8.564, 9.711], [8.208, 7.57, 8.506], [5.4, 6.366, 7.072], [3.919, 6.022, 5.022], [6.625, 0.3, 8.247], [1.715, 1.569, 8.048], [3.099, 2.302, 10.225], [4.995, 1.237, 6.414], [9.597, 8.398, 8.237], [3.162, 4.442, 8.477], [3.12, 7.67, 6.95], [1.366, 6.71, 5.205], [5.534, 5.313, 10.339], [0.532, 10.182, 15.33], [1.809, 9.71, 23.973], [1.81, 6.212, 23.978], [7.326, 2.669, 16.827], [4.819, 4.478, 19.754], [1.807, 2.71, 23.974], [4.513, 0.921, 19.819], [2.983, 4.807, 18.918], [1.39, 0.681, 19.39], [2.632, 7.453, 18.571], [2.866, 2.052, 19.444], [9.677, 4.386, 18.16], [2.043, 10.493, 17.545], [4.214, 4.462, 21.964], [9.934, 0.703, 18.439], [9.463, 4.468, 21.963], [2.959, 7.961, 23.549], [5.406, 2.658, 20.455], [7.932, 6.51, 20.021], [9.467, 7.96, 21.964], [1.454, 5.413, 17.045], [2.956, 0.961, 23.546], [6.734, 0.963, 22.161], [1.152, 3.787, 18.689], [0.373, 9.71, 22.444], [5.624, 6.212, 22.448], [4.067, 8.265, 19.87], [9.276, 7.881, 19.816], [9.46, 0.967, 21.961], [1.489, 4.462, 22.159], [9.5, 9.714, 23.912], [9.498, 2.715, 23.914], [5.011, 6.417, 20.218], [9.502, 6.212, 23.92], [9.614, 5.298, 14.835], [10.474, 6.09, 20.25], [8.876, 4.194, 16.268], [8.708, 4.713, 19.962], [6.738, 4.464, 22.158], [1.067, 2.408, 17.384], [0.409, 2.646, 20.216], [4.455, 0.756, 16.3], [4.21, 0.962, 21.964], [7.061, 6.212, 23.977], [4.251, 9.713, 23.922], [8.231, 0.049, 16.5], [5.983, 6.316, 15.33], [8.205, 0.963, 23.546], [9.502, 2.493, 15.482], [4.251, 6.21, 23.917], [8.21, 7.961, 23.548], [1.494, 7.962, 22.158], [2.956, 4.46, 23.548], [7.057, 2.714, 23.975], [6.741, 7.961, 22.16], [5.62, 2.713, 22.448], [7.06, 9.711, 23.974], [8.734, 0.687, 20.015], [0.118, 9.809, 20.368], [5.622, 9.711, 22.449], [4.221, 6.228, 16.568], [5.32, 5.002, 13.993], [0.371, 2.712, 22.445], [7.222, 5.281, 16.277], [8.208, 4.463, 23.547], [1.485, 0.961, 22.157], [10.267, 1.088, 16.511], [0.373, 6.213, 22.448], [5.405, 9.66, 20.407], [9.318, 6.906, 13.825], [4.216, 7.968, 21.967], [4.247, 2.712, 23.916], [7.234, 7.024, 13.849], [6.613, 2.733, 18.385], [3.527, 9.991, 16.813], [5.005, 3.244, 18.055], [1.54, 9.094, 14.534], [6.149, 0.049, 14.114], [6.459, 0.916, 15.978], [6.767, 4.504, 19.123], [0.852, 4.678, 11.487], [0.79, 7.631, 14.428], [1.696, 3.042, 11.179], [4.064, 0.238, 12.382], [7.124, 8.98, 13.29], [9.176, 8.116, 17.709], [2.863, 6.07, 17.611], [8.865, 8.599, 14.869], [6.296, 1.018, 18.66], [8.229, 8.813, 16.462], [2.879, 9.964, 20.062], [8.004, 9.425, 19.969], [8.082, 2.61, 19.734], [8.887, 1.833, 11.91], [2.043, 2.631, 12.658], [4.466, 9.281, 18.021], [6.668, 8.178, 16.314]]}, "structure_after_r2SCAN": {"cell_angstrom": [10.5, 10.5, 29.0], "elements": "O Si O Si O O O Si Si Si Si O O O O O O O Si O O O O O O O O Si Si O O O Si Si Si Si O O O O O Si O Si Si O O Si O O O Si Si Si O O Si O O O O O O O O O O Si Si O O Si O O O O Hf O Hf O Hf O O O O O O O Hf O O O O Hf O Hf Hf Hf Hf Hf O O O O O O O O Hf Hf O O O O O O O O Hf Hf O O Hf O Hf O O Hf O Hf O Hf O O Hf O Hf O Hf Hf O Hf O O O V V O V O Mg O O O V O Mg O V O O V O O O O O O O", "tags": "1110001101110111100011001101110100101100111100011110000000010000010000011221121111111212211212212211222212111121112221121222222221121121221211221111111111111111111111111", "positions_angstrom": [[0.386, 2.065, 10.481], [5.169, 1.015, 13.068], [7.15, 2.498, 9.931], [8.991, 2.382, 6.126], [5.299, 9.043, 7.025], [9.316, 6.219, 5.04], [6.26, 1.062, 11.85], [7.31, 2.273, 11.559], [4.609, 7.704, 7.608], [0.893, 5.537, 10.118], [5.555, 3.884, 12.93], [2.175, 10.428, 10.325], [9.418, 9.768, 7.387], [1.676, 9.569, 12.856], [7.046, 5.473, 9.638], [2.113, 6.685, 10.174], [4.393, 5.17, 9.163], [3.86, 3.095, 7.913], [1.38, 1.75, 6.484], [6.755, 5.609, 5.032], [2.758, 9.002, 15.408], [4.366, 7.881, 9.162], [10.026, 8.776, 5.038], [5.055, 3.831, 5.773], [5.203, 4.071, 11.331], [8.895, 0.698, 9.502], [8.08, 2.36, 7.479], [3.629, 7.302, 10.48], [9.678, 8.655, 11.232], [8.184, 8.594, 11.858], [10.437, 7.407, 7.237], [7.129, 3.476, 12.651], [5.292, 5.45, 5.706], [2.692, 6.386, 6.056], [2.735, 1.032, 9.23], [8.342, 5.941, 8.665], [4.892, 6.511, 11.159], [9.869, 5.684, 9.432], [0.071, 2.704, 6.398], [8.96, 0.892, 5.421], [1.774, 4.336, 9.32], [2.791, 9.908, 11.725], [10.304, 7.35, 11.965], [9.727, 1.01, 10.862], [9.948, 10.167, 5.889], [8.339, 5.241, 7.224], [8.464, 3.611, 5.206], [7.659, 1.455, 8.764], [10.196, 10.168, 11.573], [3.496, 8.491, 11.532], [4.856, 2.536, 13.526], [4.161, 2.634, 6.391], [5.199, 0.071, 7.54], [8.218, 5.172, 5.606], [0.951, 0.298, 5.886], [2.693, 2.35, 5.719], [10.4, 7.28, 5.606], [2.547, 5.174, 7.15], [3.906, 0.121, 8.518], [10.208, 8.587, 9.683], [8.208, 7.57, 8.506], [5.4, 6.366, 7.072], [3.919, 6.022, 5.022], [6.625, 0.3, 8.247], [1.715, 1.569, 8.048], [3.046, 2.29, 10.234], [4.995, 1.237, 6.414], [9.597, 8.398, 8.237], [3.162, 4.442, 8.477], [3.12, 7.67, 6.95], [1.366, 6.71, 5.205], [5.541, 5.287, 10.308], [0.336, 10.447, 15.017], [1.498, 10.018, 23.77], [1.498, 6.521, 23.774], [7.074, 2.949, 16.624], [4.558, 4.79, 19.54], [1.496, 3.018, 23.77], [4.214, 1.195, 19.598], [2.707, 5.118, 18.72], [1.118, 0.961, 19.203], [2.395, 7.757, 18.347], [2.59, 2.341, 19.185], [9.436, 4.658, 17.965], [1.669, 10.735, 17.352], [3.903, 4.771, 21.761], [9.716, 1.007, 18.217], [9.152, 4.776, 21.759], [2.648, 8.269, 23.346], [5.112, 2.937, 20.213], [7.665, 6.799, 19.771], [9.156, 8.268, 21.761], [1.164, 5.695, 16.844], [2.645, 1.269, 23.343], [6.423, 1.271, 21.957], [0.913, 4.045, 18.45], [0.062, 10.019, 22.241], [5.313, 6.52, 22.245], [3.799, 8.554, 19.669], [9.003, 8.169, 19.603], [9.149, 1.275, 21.758], [1.178, 4.771, 21.956], [9.189, 10.023, 23.709], [9.187, 3.023, 23.71], [4.737, 6.724, 20.026], [9.19, 6.52, 23.716], [9.269, 5.5, 14.546], [10.194, 6.412, 20.069], [8.671, 4.423, 16.052], [8.452, 5.005, 19.739], [6.427, 4.772, 21.955], [0.821, 2.706, 17.124], [0.118, 2.935, 20.002], [4.019, 0.989, 16.012], [3.899, 1.27, 21.76], [6.75, 6.52, 23.773], [3.94, 10.021, 23.718], [8.002, 0.258, 16.393], [5.78, 6.501, 15.225], [7.894, 1.271, 23.342], [9.241, 2.69, 15.289], [3.94, 6.518, 23.714], [7.899, 8.27, 23.345], [1.182, 8.27, 21.954], [2.645, 4.768, 23.344], [6.746, 3.022, 23.772], [6.43, 8.269, 21.956], [5.309, 3.022, 22.244], [6.748, 10.019, 23.771], [8.52, 0.978, 19.787], [-0.18, 10.121, 20.174], [5.31, 10.019, 22.245], [3.954, 6.461, 16.383], [5.252, 5.073, 13.925], [0.06, 3.021, 22.241], [7.042, 5.536, 16.212], [7.897, 4.771, 23.344], [1.174, 1.27, 21.954], [10.075, 1.313, 16.278], [0.062, 6.521, 22.245], [5.134, 9.963, 20.202], [9.054, 7.141, 13.579], [3.904, 8.276, 21.763], [3.936, 3.02, 23.713], [6.94, 7.236, 13.77], [6.319, 3.069, 18.137], [3.172, 10.236, 16.641], [4.769, 3.729, 17.765], [1.276, 9.153, 14.464], [5.921, 0.135, 14.205], [6.113, 1.022, 16.103], [6.512, 4.787, 18.987], [0.869, 4.681, 11.505], [0.419, 7.753, 14.522], [1.645, 3.039, 11.193], [3.844, 0.365, 12.456], [7.027, 9.208, 13.319], [9.041, 8.335, 17.519], [2.581, 6.353, 17.397], [8.603, 8.823, 14.715], [5.812, 1.351, 18.229], [8.014, 9.03, 16.328], [2.59, 10.246, 19.881], [7.74, 9.75, 19.66], [7.771, 2.835, 19.445], [8.788, 1.776, 11.913], [1.88, 2.533, 12.664], [4.187, 9.675, 17.87], [6.458, 8.38, 16.248]]}, "run_times": ["melt and quench of 2 cells with the learned potential PET-MAD, 64 runs (169 atoms): 4,422 to 5,879 s each on 4 vCPUs (AMD EPYC).", "r²SCAN relaxation, 128 runs (169 atoms): 109 to 1,428 s each on 16 vCPUs (AMD EPYC, Intel Xeon).", "HSE06 single point, 4 runs (169 atoms): 686 to 1,022 s each on 16 vCPUs (AMD EPYC)."]}